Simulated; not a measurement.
{"formula": "Fe4Rh3Ir", "space_group": "Pmmm", "property": "Mössbauer parameters", "of": {"nucleus": "193Ir"}, "method": {"name": "r²SCAN", "program": "dft", "known_error": "These runs use the DFT code's usual PAW data, as the ground state did."}, "notes": ["The hyperfine field rests on the calculated magnetic order, leaves out its orbital and dipolar parts, which can be as large, and isn't given as a value. It has hardly been tested at this nucleus, and may be several times off.", "Spin–orbit coupling is left out, which can move the gradients at and beside Ir. In our tests it moved some heavy elements' by next to nothing, and Bi's in Bi₂Se₃ by over half.", "The gradients are those of the magnetic state, whose order, uneven filling of the orbitals or slight distortion can give a site a gradient or an asymmetry that the structure's symmetry forbids.", "Where the asymmetry is near 1, the signs and Vzz's axis say little.", "The remaining notes are on the crystal's structure and ground state.", "r²SCAN puts the magnetic metals Cr, Fe and Co too low in energy beside many of their compounds, so one that has been made can seem unstable, most of all where that element is among its competing phases.", "The magnetic orders were compared without spin–orbit coupling, which is strong on Rh and Ir, and can change which is lowest.", "r²SCAN can give a metal moments that are too large, or that the real one lacks, and can choose the wrong order."], "caution": "The crystal's structure or ground state is in some doubt; see the notes after the results.", "values": {"sites": {"Ir": {"isomer_shift_mm_per_s": 0.09, "quadrupole_splitting_mm_per_s": -0.18, "Vzz_1e21_V_per_m2": -1.04, "asymmetry": 0.95, "Vzz_axis": "along a", "contact_hyperfine_field_T": null}}}, "structure": {"cell": {"a": 2.994, "b": 4.238, "c": 8.479}, "sites": [["Fe", "1a", 0, 0, 0], ["Fe", "1c", 0, 0, 0.5], ["Fe", "2r", 0, 0.5, 0.25], ["Rh", "1f", 0.5, 0.5, 0], ["Rh", "2s", 0.5, 0, 0.248], ["Ir", "1h", 0.5, 0.5, 0.5]], "relaxed_in": "r²SCAN", "starting_structure": "a calculated one from the Alexandria database"}, "ground_state": {"method": "r²SCAN", "program": "dft", "energy_above_hull_meV_per_atom": 11, "magnetic_order": "ferromagnetic"}, "notes_on_the_results": {"notes": ["The parameters are for atoms at rest. Velocities are for the γ ray of 73 keV. The splitting has the sign of eQVzz, for the ground level's tabulated quadrupole moment Q of +751 mb (Stone, IAEA, INDC(NDS)-0833, 2021).", "At Ir, a coarser mesh of k-points changes the quadrupole splitting by 0.01 mm/s.", "At Ir the calculation gives a contact hyperfine field of −150.5 T, counted as positive along the crystal's net spin moment.", "By Löwdin's projections in the DFT code, Ir's d orbitals hold 8.16 electrons, and dxy + dx²−y² − (dxz + dyz)/2 − dz² is +0.03, with z along the axis of Vzz. These counts move charge from anions to cations, so they compare only between sites with like neighbours, and to about 0.03 electron. A positive imbalance makes Vzz more positive, but uneven p orbitals, which aren't counted, often outweigh it.", "The isomer shift is against Ir metal, from the density at the nucleus by a straight line that is fitted to the measured shifts of 7 sites. So few sites make the known error itself unsure, and five of them are complex ions, which we calculated in salts of our own choice.", "The remaining notes are on the crystal's structure and ground state.", "The crystal's relaxation moved far from the starting structure."]}, "run_times": {"this_property": ["r²SCAN single point with electric field gradients (8 atoms, 3,528 k-points, spin-polarised): 60 s on 16 vCPUs (Intel Xeon).", "r²SCAN single point with electric field gradients on a coarser k-mesh as a check (8 atoms, 1,728 k-points, spin-polarised): 76 s on 16 vCPUs (Intel Xeon).", "r²SCAN single point (8 atoms, 840 k-points, spin-polarised): 49 s on 16 vCPUs (AMD EPYC).", "Together these used 49 vCPU-minutes."]}}